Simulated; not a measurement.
{"formula": "La2Rh3CuGa4", "space_group": "P-4m2", "property": "optical response and colour of a metal", "method": {"name": "r²SCAN", "program": "dft", "known_error": "In our tests on 21 metals, its reflectance near 633 nm missed the measured one by 4 percentage points in the median, but by 19 to 28 in copper, TiN and AuAl₂, and in an earlier test by 38 in VN."}, "notes": ["The spectrum is that of independent particles, without local fields or spin–orbit coupling. The free electrons' damping isn't calculated, but taken as 0.1 eV. The transitions between bands are smeared by 0.1 eV, and their lifetimes, which would smooth peaks and dips, are left out.", "A reflectance is a flat surface's at normal incidence, and the colour is that of its mirror reflection in daylight. They and ε are means over polarisations. The film is free-standing and has that mean ε, and the sunlight is AM1.5G. The sphere is far smaller than the wavelength, and a value for a range is a mean over photon energy. The dip is the lowest clear local minimum from 390 to 750 nm, and its place is only rough.", "r²SCAN misplaces the f levels of La, so the transitions from or to them are unreliable.", "The lowest plasmon is taken as the first energy at which ε₁ rises through zero with an ε₂ under 2, or under 5 if that zero is sharp. The strongest peak of energy loss can lie far higher. Over 8 eV ε₁ often grazes zero, so the plasmon can be many eV wide, and another zero could have counted. Its energy hasn't been tested against measurement."], "structure": {"cell": {"a": 4.305, "c": 10.126}, "sites": [["La", "2g", 0, 0.5, 0.2455], ["Rh", "1a", 0, 0, 0], ["Rh", "2g", 0, 0.5, 0.6294], ["Cu", "1b", 0.5, 0.5, 0], ["Ga", "1c", 0.5, 0.5, 0.5], ["Ga", "1d", 0, 0, 0.5], ["Ga", "2g", 0, 0.5, 0.8778]], "relaxed_in": "r²SCAN", "starting_structure": "a calculated one from the Alexandria database"}, "values": {"unscreened_plasma_energy_of_free_electrons_eV": 4.31, "least_unscreened_plasma_energy_over_polarisations_eV": 2.93, "polarisation_of_plasmon_and_onset": "across c", "lowest_plasmon_eV": 13.19, "interband_onset_eV": null, "reflectance_percent": {"450 nm": 54, "550 nm": 59, "633 nm": 55, "650 nm": 55}, "permittivity_at_633_nm": {"ε1": -2.9, "ε2": 18}, "dip_in_reflectance": {"wavelength_nm": 640, "reflectance_percent": 55}, "interband_ε2": {"0.5 eV": 80, "0.75 eV": 47, "1 eV": 41, "1.25 eV": 25, "1.5 eV": 17, "2 eV": 18, "3 eV": 9.3, "5 eV": 6.0}, "plasmonic_quality_−ε1/ε2_at_633_nm": 0.16, "colour_CIELAB": {"L*": 81, "a*": -4, "b*": 3, "C*": 5}, "sunlight_absorbed_by_an_opaque_piece_percent": 37, "daylight_through_a_10_nm_film_percent": 25, "width_of_hyperbolic_range_eV": 0.0, "absorption_of_a_small_sphere_in_water_um2_per_um3": {"400 to 700 nm": 20, "700 to 1350 nm": 5.8}, "mean_interband_ε2_from_800_to_2500_nm": 39}, "ground_state": {"method": "r²SCAN", "program": "dft", "energy_above_hull_meV_per_atom": 53, "magnetic_order": "none"}, "notes_on_the_results": {"notes": ["The free electrons' plasma energy is 4.31 eV (4.9 across c and 2.9 along c). The plasmon is given for light polarised across c, where the crystal conducts best. That polarisation's ε₁ first rises through zero at 4.37 eV, but with an ε₂ of 6.1 that is too damped to count as a plasmon. The lowest zero that is sharp, or has little loss, is the plasmon at 13.19 eV.", "Up to 8 eV, the mean ε₂ of the transitions between bands has a local peak of 6.3 at 7.4 eV. For light polarised across c, the ε₂ of the transitions between bands is already over 1 at 0.3 eV, the lowest energy that is looked at, so no onset is given. A clear window, in which it stays under 1 just above the plasmon, is looked for only where the plasmon lies under 5 eV.", "At 633 nm, by axis, ε is −4.6 + 20i across c and 0.56 + 14i along c. Depending on the polarisation, it reflects 58% across c and 47% along c, a contrast of 11 points.", "The absorption of a small sphere of it in water has no strong, clear peak between 0.5 and 5 eV, but rises to 75 μm² per μm³ by 5 eV. The sphere's plasmon needs ε₁ near −3.5 and a small ε₂.", "From 6.63 eV to 7.33 eV, ε₁ is negative for one polarisation and positive for another, and that is the widest of several such stretches. But to count as hyperbolic it has to be larger in size than ε₂ in both, and no such range is 0.05 eV wide. Within that stretch it comes nearest at 6.89 eV, where ε is 0.72 + 5.7i across c and −0.74 + 5.7i along c."]}, "run_times": {"this_property": ["r²SCAN single point with independent-particle optics (10 atoms, 294 k-points, 147-point k-mesh for the optics, 171 bands, k·p interpolation between the k-points): 1.9 min on 4 vCPUs (AMD EPYC)."]}}